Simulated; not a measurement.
{"formula": "VFe3Al2", "space_group": "Cmmm", "property": "orbital make-up of the electronic states", "method": {"name": "r²SCAN, with Löwdin's projections of the states", "program": "our DFT code", "known_error": "In our tests on 61 crystals, our DFT code and VASP agreed within 0.05 eV on a centre and 1 point on a share nine times in ten, but another choice of orbitals often changes a share by 10 to 60% of itself, and typically moves a centre by 0.1 eV, or by 0.3 for an early metal's d and 0.7 for a metal's p."}, "notes": ["Our DFT code projects the states on free atoms' orbitals, made orthogonal by Löwdin's method, and our own script averages over energy, so counts and shares are approximate.", "A shell's centre is the mean energy of the middle 80% of its filled states, over all its element's atoms, and its marks are the means around their 10% and 90% points. Its count includes its share of the bonds, so a formally empty shell has one too.", "Energies are from the Fermi level, and states are counted down to −12 eV, or −17 for V 3d and Al 3p. A shell may have gaps between its marks, so its centre is a mean and needn't be a level. Weight in a distant band can pull a mark far out, and the centre too.", "Densities of states are of both spins, and are converged to about 5%, except beside narrow peaks and in dips. Those at the Fermi level are averaged over about 0.1 eV, so beside a steep edge they take in its tail.", "The rest of the states lies in shells that aren't named, such as most elements' outer s, or in no orbital, as between the atoms. Most metals' empty p shells aren't projected on, so their neighbours' counts and shares take in part of that weight.", "The remaining notes are on the crystal's structure and ground state.", "r²SCAN puts the magnetic metals Cr, Fe and Co too low in energy beside many of their compounds, so one that has been made can seem unstable, most of all where that element is among its competing phases.", "r²SCAN can give a metal moments that are too large, or that the real one lacks, and can choose the wrong order."], "caution": "The crystal's structure or ground state is in some doubt; see the notes after the results.", "structure": {"cell": {"a": 4.087, "b": 12.326, "c": 5.701}, "sites": [["V", "4i", 0, 0.1623, 0], ["Fe", "4k", 0, 0, 0.2471], ["Fe", "8n", 0, 0.3301, 0.2401], ["Al", "2b", 0.5, 0, 0], ["Al", "2c", 0.5, 0, 0.5], ["Al", "4j", 0, 0.1658, 0.5]], "relaxed_in": "r²SCAN", "starting_structure": "a calculated one from the Alexandria database"}, "values": {"filled_shells": {"V 3d": {"electrons_per_atom": 3.9, "centre_eV": -2.22, "lower_mark_eV": -4.1, "upper_mark_eV": -0.7}, "Fe 3d": {"electrons_per_atom": 7.0, "centre_eV": -2.04, "lower_mark_eV": -3.9, "upper_mark_eV": -0.5}, "Al 3p": {"electrons_per_atom": 2.5, "centre_eV": -3.79, "lower_mark_eV": -7.4, "upper_mark_eV": -1.2}}, "states_at_the_fermi_level_per_eV_per_atom": 0.62, "mean_states_per_eV_per_atom_in_ranges_from_the_fermi_level": {"−1.5 to 0 eV": 1.07, "−0.3 to 0 eV": 0.91, "0 to 0.3 eV": 0.46, "0 to 1.5 eV": 0.68}, "shares_at_the_fermi_level_percent": {"Fe 3d": 78, "V 3d": 8, "Al 3p": 6, "the rest": 8}, "states_at_the_fermi_level_per_eV_per_atom_of_its_element": {"V 3d": 0.31, "Fe 3d": 0.97, "Al 3p": 0.11}}, "ground_state": {"method": "r²SCAN", "program": "our DFT code", "energy_above_hull_meV_per_atom": 61, "magnetic_order": "antiferromagnetic", "kind_of_order_is_decided_in_this_method": false}, "notes_on_the_results": {"notes": ["Within 1.5 eV of the Fermi level the density of states, per eV and atom and averaged over about 0.1 eV, is highest (1.35) at the lower end of that range. Within 1.5 eV of the Fermi level it is lowest (0.38) at +0.60 eV.", "The remaining notes are on the crystal's structure and ground state.", "The magnetic order is undecided, since the lowest states are too close to rank with confidence.", "In its magnetic order, a distortion strains the crystal by up to 0.6%, which is averaged out in the structure that is given."]}, "run_times": {"this_property": ["Our DFT code, r²SCAN single point with density of states (24 atoms, 6×6×6 k-mesh, 1,100-point k-mesh for the density of states, spin-polarised): 5.4 min on 16 vCPUs (AMD EPYC)."]}}